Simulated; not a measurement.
{"formula": "NaClO4·2H2O", "space_group": "P-1", "property": "lattice thermal conductivity", "of": {"temperature_K": 600}, "method": {"name": "the phonons' Boltzmann equation with three-phonon, four-phonon and isotope scattering, and wave-like tunnelling between branches, on forces from r²SCAN+rVV10", "program": "The DFT code, phono3py 4.13 and FourPhonon 1.3, with our own scripts for the force constants", "known_error": "In our tests near 300 K, some in PBEsol, crystals that were too anharmonic for this method or had imaginary modes came out at 0.3 to 4 times the measured value."}, "notes": ["The crystal is taken as perfectly ordered, and any mixing of its elements on one kind of site, as in a solid solution, would usually lower the conductivity, and greatly if their masses differ widely.", "An element's sites are numbered in the order in which the structure lists them.", "Wavevectors q are in the reciprocal axes of the conventional cell.", "The remaining notes are on the crystal's structure and ground state.", "The gap in r²SCAN+rVV10 is typically 20 to 30% too narrow, by our tests."], "caution": "Some of these results are doubtful; see the notes after them.", "values": {"conductivity_W_per_m_K": null}, "structure": {"cell": {"a": 6.012, "b": 6.895, "c": 7.399, "alpha": 63.9, "beta": 84.4, "gamma": 68.81}, "sites": [["Na", "2i", 0.2067, 0.1092, 0.0121], ["H", "2i", 0.1463, 0.6947, 0.3107], ["H", "2i", 0.2711, 0.6107, 0.1544], ["H", "2i", 0.4523, 0.1743, 0.6405], ["H", "2i", 0.4478, 0.929, 0.7257], ["Cl", "2i", 0.2218, 0.6451, 0.7242], ["O", "2i", 0.0303, 0.8432, 0.7263], ["O", "2i", 0.1612, 0.7465, 0.1664], ["O", "2i", 0.1542, 0.5675, 0.5929], ["O", "2i", 0.2816, 0.4581, 0.9269], ["O", "2i", 0.4335, 0.7068, 0.6528], ["O", "2i", 0.4529, 0.0439, 0.7661]], "relaxed_in": "r²SCAN+rVV10", "starting_structure": "a calculated one from the Materials Project"}, "ground_state": {"method": "r²SCAN+rVV10", "program": "dft", "energy_above_hull_meV_per_atom": 32, "magnetic_order": "none"}, "notes_on_the_results": {"notes": ["The conductivity isn't settled, since at 600 K the calculated widths of its phonons are on average 93.8% of their frequencies, counting none as over 100%, and we trust this perturbation theory only up to 8%. Without four-phonon scattering, whose calculated rates are unsure once they are so high, the mean width would be 19.3%. The fitted force constants give no imaginary phonon.", "Much of the heat would pass by tunnelling between modes, which this method overestimates in a crystal of weakly bound layers, chains or molecules. The solution itself came to 3.99 W/(m K), as a mean over directions. That and the figures below may be far off, and count as no values. In our tests, crystals that were too anharmonic mostly came out at 0.4 to 0.9 times their measured conductivities, but CuI at 4 times. The force constants were fitted to the forces in 142 randomly displaced supercells, with Born charges found by perturbation theory with r²SCAN.", "By direction, the solution came to 2.25 W/(m K) along a, 4.75 along b and 5.10 along c, and its principal values are 2.17, 4.35 and 5.45. The lowest lies 11° from a. The lowest isn't settled, since much of it is tunnelling between modes, which this method overestimates across weakly bound layers or chains.", "The heat capacity is 2.96 MJ/(m³ K). In displacements as large as classical thermal motion's, the cubic forces are 24% of the harmonic ones. The strongest bonds set that figure, which says little of a loosely held atom. Over all the modes, most of which carry little heat, the phonons' widths are on average 93.8% of their frequencies, and would be 19.3% without four-phonon scattering. Four-phonon collisions make 90% of the scattering of those that carry the heat.", "Half of the heat is carried by phonons below 65 cm⁻¹, and nine tenths below 1111, in a spectrum that reaches 3765 and whose widest gap runs from 1669 to 3605. Half is carried by free paths of over 0.05 nm, in modes that hold 0.88% of the heat capacity. Half is carried by phonons that are faster than 1.7 km/s, and half by those that live longer than 0.03 ps. These medians follow whichever modes still carry the heat, so more scattering can raise them.", "By frequency, in steps of 200 cm⁻¹ from zero, the shares of the heat are 77, 5, 1, 1, 0 and 15%. By branch, counted from the lowest at each wavevector, the first 6 carry 14, 28, 6, 1, 1 and 2%, and the other 66 together 48%.", "These are the 8 modes with the largest shares of the heat on this mesh of 245 wavevectors, each with its number of equivalent wavevectors, its frequency, speed and lifetime, and their joint share: branch 2 at q = (1/7, 0, 0), ×2, 17 cm⁻¹, 2.9 km/s, 0.24 ps, 6.5%; branch 2 at q = (0, 1/7, 0), ×2, 18 cm⁻¹, 2.5 km/s, 0.34 ps, 6.3%; branch 2 at q = (1/7, 1/7, 0), ×2, 16 cm⁻¹, 2.6 km/s, 0.19 ps, 4.1%; branch 2 at q = (0, 1/7, 1/5), ×2, 20 cm⁻¹, 2.6 km/s, 0.10 ps, 2.7%; branch 1 at q = (0, 0, 1/5), ×2, 15 cm⁻¹, 1.6 km/s, 0.24 ps, 2.3%; branch 3 at q = (0, 1/7, 0), ×2, 32 cm⁻¹, 3.4 km/s, 0.07 ps, 2.3%; branch 1 at q = (0, 1/7, −1/5), ×2, 24 cm⁻¹, 1.8 km/s, 0.19 ps, 1.5%; branch 1 at q = (1/7, 0, 0), ×2, 10 cm⁻¹, 2.8 km/s, 0.05 ps, 1.4%. The modes nearest Γ also stand for the longer waves that the mesh misses, so their shares, and those of the lowest frequencies, depend on the mesh. The four-phonon rates are sampled at random, so the lifetime and share of a mode that is scattered mostly that way can be far off.", "It would be 3% higher without four-phonon scattering, the same with one isotope of each element, and the same by relaxation times. Tunnelling between modes gives 100% of it, or 4.0 W/(m K), which is left out of the shares of the heat above. In grains of 100 nm, whose walls scatter every phonon, it is 3.99 W/(m K), or 100% as much. That includes 4.0 W/(m K) of tunnelling, which was calculated again with the walls' scattering added to the modes' widths. Of the heat in those grains, tunnelling aside, half is carried below 65 cm⁻¹ and nine tenths below 1111, and the lowest three branches carry 47%. Tunnelling isn't calculated again for the mean values without four-phonon scattering and with one isotope of each element, but is held at 4.0 W/(m K).", "By the fitted force constants, the lowest optical mode at Γ is 38 cm⁻¹, with 74% of its kinetic energy on O (30% on O3 and 25% on O1) and 12% on Na; and the lowest mode of the waves that double the cell, at q = (0, 0, 1/2), is 27 cm⁻¹, with 60% of its kinetic energy on O (12% on O6 and 11% on O3), 20% on Cl and 18% on Na. Under 40 cm⁻¹ the fit can be off by tens of cm⁻¹, and can hide a weak instability. A mode can be low because its atoms are heavy, so these shares needn't show which atom is held most loosely.", "At 600 K its phonons are strongly damped. Heat then also shifts their frequencies, which is left out, and can change the value by a third or more. The widths and the four-phonon share may be too high, and the conductivity too low, since the crystal has stiff bonds, with phonons up to 3765 cm⁻¹, and where such bonds swing, as in a molecular ion, this method can overstate four-phonon scattering. Hydrogen's zero-point motion is large, and its effect on the force constants is left out. In our test, r²SCAN gave LiH 1.5 times its measured conductivity, and NaH 3 times a pressed pellet's.", "In its harmonic spectrum, by frozen waves, a mode at Γ or on the zone's boundary is too soft, beside the calculation's noise, to be sure of its frequency or that it's real."]}, "run_times": {"this_property": ["Drawing of randomly displaced supercells: 5 s on 4 vCPUs (AMD EPYC).", "r²SCAN+rVV10 single point, 142 runs: from 4 s (72 atoms, 4 k-points) to 18 s (120 atoms, 2×2×2 k-mesh) on 16 vCPUs, summing to 22 min.", "r²SCAN+rVV10 single point, 4 runs (72 atoms, 2 k-points): 9 to 10 s each on 4 vCPUs (AMD EPYC), summing to 38 s.", "r²SCAN DFPT permittivity and Born charges with their ground state (24 atoms, 48 k-points, further k-points of its own for the field's response): 15 s on 16 vCPUs (AMD EPYC).", "phono3py and FourPhonon, phonon Boltzmann transport with three-phonon scattering and randomly sampled four-phonon processes, after a fit of force constants to given forces (24 atoms, 245 three-phonon q-points): 26 min on 16 vCPUs (Intel Xeon).", "Together these used 13 vCPU-hours."]}}